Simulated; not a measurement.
{"formula": "AgHgAlF6", "space_group": "P-31c", "property": "refractive index and optical absorption", "method": {"name": "r²SCAN by independent particles, moved to HSE06's gap, without excitons, local fields, phonons or spin–orbit coupling", "program": "dft", "known_error": "In our tests on 54 crystals with direct gaps over 1.2 eV, it missed the refractive index measured below the gap by 3% on average, while Abbe numbers were about a quarter too high, and absorption near the edge was often only half the measured."}, "notes": ["The onsets share the error of HSE06's gap. In our tests on 80 compounds of Cu or Ag, HSE06 missed the measured gap by 0.35 eV on average, and was usually too narrow.", "The remaining notes are on the crystal's structure and ground state.", "r²SCAN puts Cu's and Ag's filled d levels too high, so such a compound's gap is typically 1 to 2 eV too narrow, and can close."], "caution": "Some of these results are doubtful; see the notes after them.", "structure": {"cell": {"a": 5.641, "c": 9.128}, "sites": [["Ag", "2b", 0, 0, 0], ["Hg", "2c", "1/3", "2/3", 0.25], ["Al", "2d", "2/3", "1/3", 0.25], ["F", "12i", 0.0648, 0.4042, 0.6378]], "relaxed_in": "r²SCAN", "starting_structure": "a calculated one from the Alexandria database"}, "values": {"refractive_index_at_long_wavelengths": 1.57, "electronic_permittivity": 2.47, "refractive_index_at_589_nm": 1.59, "refractive_index_at_589_nm_by_polarisation": {"across c": 1.61, "along c": 1.56}, "birefringence_at_long_wavelengths": 0.045, "birefringence_at_589_nm": 0.048, "abbe_number": 31, "onset_of_direct_absorption_at_1_per_μm_eV": 3.35, "onset_above_band_gap_eV": 0.41, "onset_of_direct_absorption_at_10_per_μm_eV": 6.44, "direct_absorption_at_589_nm_per_μm": 0, "efficiency_of_an_ideal_solar_cell_0.5_μm_thick_by_direct_absorption_percent": 1.9}, "ground_state": {"method": "r²SCAN", "program": "dft", "energy_above_hull_meV_per_atom": 50, "magnetic_order": "none"}, "notes_on_the_results": {"notes": ["Every transition is moved up by 1.57 eV, which makes the least direct gap 2.94 eV, as in HSE06. That is also its band gap, to within 0.02 eV.", "The transition across r²SCAN's least direct gap, at Γ, is forbidden or nearly so: its Kane energy 2|p|²/m is under 0.01 eV. No transition at that point up to 3.0 eV higher has a mean Kane energy of 1 eV.", "Direct absorption that is under 1 per μm, but can still matter in a thick piece, begins at the least direct gap of 2.94 eV.", "The polarisations' onsets lie close together: their spread, from where one reaches 1 per μm to where all do, is 0.02 eV.", "Up to 10 eV, the mean ε₂, smoothed by 0.1 eV, has peaks of 0.53 at 4.4 eV, 1.6 at 8.1 eV, 1.3 at 9.0 eV and 1.2 at 9.6 eV.", "Sunlight (AM1.5G) offers 2.2 mA/cm² above the band gap of 2.93 eV, of which a film 500 nm thick on a mirror, with no reflection at its front, absorbs 0.8. With only the radiative loss of a perfect absorber with that gap, a film's efficiency would be 1.9%. That is as uncertain as the absorption near the edge.", "The shift exceeds the gap that it corrects, so the strength of the absorption near the edge is uncertain. If p, d or f levels of Hg form a band edge, spin–orbit coupling mixes them, which can brighten a weak or forbidden transition, though not one that parity forbids.", "Spin–orbit coupling, which is left out, narrows the least direct gap by 0.09 eV, and may move the onsets by as much."]}, "run_times": {"this_property": ["HSE06 single point with band energies (18 atoms, 75 k-points, bands at 5 k-points): 55 s on 16 vCPUs (Intel Xeon).", "r²SCAN single point with independent-particle optics (18 atoms, 75 k-points, 139 bands, k·p interpolation between the k-points): 76 s on 4 vCPUs (Intel Xeon).", "r²SCAN single point with independent-particle optics (18 atoms, 75 k-points, 1 k-point for the optics, 24 empty bands): 24 s on 4 vCPUs (Intel Xeon).", "Together these used 21 vCPU-minutes."]}}